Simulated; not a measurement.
{"formula": "ScPt2Al", "space_group": "Pmmm", "property": "Bader charges", "method": {"name": "r²SCAN, with Bader's analysis of the density", "program": "our DFT code", "known_error": "In our tests on over 100 crystals, our DFT code's and VASP's mean charges of an element differed by 0.01 e in the median, and by about 0.3 e at most, in perchlorates, where our DFT code's match a calculation with all the electrons."}, "notes": ["A Bader charge is not an oxidation state: in a salt it's usually smaller, and in an alloy it also counts how the atoms share the space.", "Our own script averages the atoms' charges, and gives any maximum of the density on a bond between two like atoms of a non-metal or metalloid to those atoms.", "Electrons between the atoms, as in an electride, count as an atom's unless the density has a maximum there.", "The values leave out spin–orbit coupling."], "structure": {"cell": {"a": 2.908, "b": 3.116, "c": 6.989}, "sites": [["Sc", "1a", 0, 0, 0], ["Pt", "2t", 0.5, 0.5, 0.2795], ["Al", "1c", 0, 0, 0.5]], "relaxed_in": "r²SCAN", "starting_structure": "a calculated one from the Alexandria database"}, "values": {"mean_charges_e": {"Sc": 1.62, "Pt": -1.89, "Al": 2.15}, "mean_basin_volumes_Å3": {"Sc": 10.2, "Pt": 24.1, "Al": 5.0}}, "ground_state": {"method": "r²SCAN", "program": "our DFT code", "energy_above_hull_meV_per_atom": 77, "magnetic_order": "none"}, "notes_on_the_results": {"notes": ["The remaining notes are on the crystal's structure and ground state.", "Another structure of this formula, one from OQMD in space group P6_3/mmc, lies 62 meV per atom below the crystal."]}, "run_times": {"this_property": ["Our DFT code, r²SCAN single point with Bader charges (4 atoms, 3,332 k-points): 42 s on 4 vCPUs (Intel Xeon)."]}}